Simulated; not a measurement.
{"formula": "Ag2GeS3", "space_group": "Cmc2_1", "property": "the band gap in LAK, TASK, mTASK or HLE17, semilocal stand-ins for a hybrid", "method": {"name": "a meta-GGA made for gaps, starting from the crystal as relaxed in r²SCAN", "program": "VASP 6.6.1", "settings": {"functional": "HLE17"}, "run_in": "HLE17", "in_general": "Each meta-GGA is self-consistent on the ground state's structure and magnetic order, without spin–orbit coupling. Against measured gaps, our mean signed errors for s–p semiconductors and for insulators over 4.5 eV were: TASK +0.1 and −0.5 eV, mTASK +0.4 and +0.5, LAK −0.2 and −2.4, HLE17 −0.3 and −1.7, and r²SCAN −0.6 and −2.5. All were low for oxides with empty d shells, and TASK averaged −0.7 in oxides and fluorides. VASP gives the levels, and our own scripts find the band edges. Any check in GPAW calls Libxc through a wrapper of our own for LAK and HLE17, and makes some of its PAW files afresh.", "caveats": ["HLE17's authors scaled its exchange and correlation empirically, partly to match semiconductors' measured band gaps, and this crystal may have been among those used."]}, "values": {"band_gap_in_HLE17_in_eV": 1.15, "excess_of_the_least_direct_gap_over_the_band_gap_in_HLE17_in_eV": 0.17}, "structure": {"cell": {"a": 11.814, "b": 7.04, "c": 6.451}, "sites": [["Ag", "8b", 0.1549, 0.1475, 0], ["Ge", "4a", 0, 0.3407, 0.4713], ["S", "4a", 0, 0.3592, 0.8348], ["S", "8b", 0.1565, 0.1956, 0.3889]], "relaxed_in": "r²SCAN", "starting_structure": "a calculated one from the Materials Project"}, "notes_on_the_results": {"notes": ["Band gap in HLE17, by VASP, on the structure that r²SCAN gave: 1.15 eV, indirect, from a point near k = (1, 0.18, 0) to Γ. The least direct gap is 1.33 eV, at Γ. Here k is in the reciprocal axes of the conventional cell.", "Band gap in r²SCAN itself, by our DFT code in the ground state: 0.94 eV, indirect, from a point near k = (1, 0.22, 0) to Γ."]}, "run_times": {"this_calculation": ["VASP, HLE17 ground state and band-edge search (12 atoms, 72 k-points): 8.8 min on 16 vCPUs (Intel Xeon)."]}}